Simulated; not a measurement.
{"fragment": "AlH3(N(CH3)3)", "formula": "AlC3H12N", "covered_by": "dmap*, 4 in the cell, or 2.4 a nm²", "abbreviations": {"dmap": "1-dimethylamino-2-propoxide, C5H12NO"}, "face": "NiAl(110)", "about": "Part of a network of reactions for the thermal atomic layer deposition of NiAl on itself. The slab was cut from the crystal at rev-vdW-DF2's lattice (a = 2.881 Å), and is 6.2 Å thick, with its lowest 50% of atoms held and Al and Ni outermost. In rev-vdW-DF2 it had the lowest surface energy of 8 endings of 5 low-index faces that aren't polar, each in its smallest cell, at chemical potentials midway between those of the film's equilibria with its two neighbouring solids. In rev-vdW-DF2's tests of this slab with Cl, CO and an adatom, a finer k-mesh than the energies' moved an energy of adsorption by up to 0.02 eV (1.2%), a wider cell (where the site was the same) by 0.01 eV (1.1%), and more held layers by 0.04 eV (2.9%), where the percentages are of those energies' mean size.", "method": "Plane-wave PAW DFT in our DFT code. rev-vdW-DF2 made the structures and vibrations, from starts that learned potentials proposed, and r²SCAN+rVV10, optB88-vdW and RPBE are single points on those structures. optB88-vdW is close kin to rev-vdW-DF2, so their agreement shows little. RPBE has no dispersion, so it binds large fragments too weakly, to the slab and to each other. A star marks what is adsorbed. Energies are electronic, with no zero-point energy unless they say so. PET-MAD ran with D3 dispersion. The slab is Al56Ni56, with its lowest 56 atoms held, in a cell of 1.64 nm² by 27.5 Å, with a dipole correction. Its k-mesh is 2×2 shifted for structures and 3×3 for energies, which are extrapolated from a Gaussian smearing of 0.2 eV. Each energy had a search for lower electronic states. rev-vdW-DF2's also tested for a magnet, and the other methods have spin only where it found one. In a bond or a structure the slab's atoms are marked (s) and the layer's (l), and z is from the slab's highest atom under the layer alone. Atoms count as bonded within 1.22 times the sum of their covalent radii plus 0.1 Å, and hollows of different stacking aren't told apart. Wavenumbers are with the slab held still, so by the reduced mass the stretch of a bond to one of its atoms is too low, by up to about half where that atom is much the lighter. The layer is held still too, so the stretch of a heavy atom's bond to one of its light atoms can be several times too low. The layer's copies are spectators, and whatever the equation names is added to them. Every structure has that same count, which stay whole on the slab but are arranged anew, and its energy is taken against the layer alone, as its own search arranged it, which needn't be the lowest way. What is added can squeeze the spectators into the rest of a small cell, which can cost more than on a wide face at this coverage. Only a metal atom that is added, bare or in a complex, may bond to spectators, and not if one of its ligands is their like. Any other bond to one counts as another species, and so as another step. Whether such a layer would form, or last at a process's temperature, isn't tested here.", "the_layer_alone_in_rev-vdW-DF2": {"copies_by_their_bonds": {"N to 1 Al; O to 1 Al and 1 Ni": 2, "N to 1 Al; O to 1 Al": 1, "O to 2 Al": 1}}, "known_errors": ["Against 9 binding energies of H, O and small molecules on Ru, Rh and Ir, derived from measurements, the mean absolute error was 0.33 eV (29% of the mean size) in rev-vdW-DF2, 0.49 (43%) in r²SCAN+rVV10, 0.33 (29%) in optB88-vdW and 0.29 (25%) in RPBE. In rev-vdW-DF2, all of them were too strong. RPBE's error is mostly that of NH₃ and two alkanes, which it binds too weakly or not at all. In rev-vdW-DF2, 7 differences between them of over 0.2 eV (0.61 on average) were 25% off, and 100% had the right sign. So rev-vdW-DF2 missed our pass mark (0.2 eV and 25%, with differences under 50% off and 85% right in sign). Trends between faces are barely tested. No measured case had a halogen, a precursor or a large ligand, or was on Mo or a compound.", "In all 26 whole reactions that were checked against tabulated enthalpies (of metal halides, carbonyls and RuO₄), all four methods put the way from the gaseous precursor to the film too far uphill, by a mean 1.6 to 1.9 eV a molecule (47% to 57% of the mean size). Their spread doesn't show this error, and how it's shared among the steps is unknown.", "That check is of clean faces. Among spectators only two values were checked, water's binding among O on Ru and CO's barrier to burning among O on Rh (with 0.44 of a layer, against the measured 0.5), and the mean absolute error was 0.18 eV (20% of the mean size) in rev-vdW-DF2, 0.33 (37%) in r²SCAN+rVV10, 0.18 (21%) in optB88-vdW and 0.27 (30%) in RPBE. These are too few for a pass.", "A lower arrangement may exist. A fragment that is no step's reactant has seldom had such a start.", "Of 161 random states and tops on covered faces, a search twice as long from another seed found one lower by over 0.1 eV for 29 (18%), by 1.12 eV at most, and only a higher one for 25. It found one for 1 of the 2 that had none.", "In 14 random cases with no spin in the narrower cells, VASP's r²SCAN+rVV10 gave the saddles' heights over their two ends within 0.008 eV of this program's on average (1.0% of their mean size), and 0.04 eV at worst."], "search": "The learned potential PET-MAD relaxed 56 starts, and then 32 changes to the lowest. The starts brought the free molecule down onto the layer or into a hole in it, or took its poses from the clean face, so a lower form may lie behind a barrier. One more lay on top of the layer, with its bonds held until DFT took over. Some were set aside, as two spectators came within bonding distance (2 starts); a spectator broke up (1 start); it broke up (1 start). Another learned potential relaxed the lowest again. DFT relaxed 6 of the proposed structures. The given state is from one that was taken from the path of a step.", "reaction": "AlH3(N(CH3)3)(g) → AlH3(N(CH3)3)*", "its_energy_eV": {"covered": {"rev-vdW-DF2": -1.73, "r²SCAN+rVV10": -2.09, "optB88-vdW": -1.78, "RPBE": -0.99, "range": "1.10 eV, 67% of their mean size (0.36 eV without RPBE)", "signs": "agree"}, "clean": {"rev-vdW-DF2": -1.94, "r²SCAN+rVV10": -2.34, "optB88-vdW": -1.83, "RPBE": -1.05}}, "rise_from_the_clean_face_eV": {"rev-vdW-DF2": 0.21, "r²SCAN+rVV10": 0.26, "optB88-vdW": 0.05, "RPBE": 0.06, "range": "0.21 eV, 145% of their mean size (0.21 eV without RPBE)", "signs": "agree"}, "in_rev-vdW-DF2": {"bonded": "Al to 2 Al and 2 Ni; H to 1 Ni (×2); H to 1 Al", "bonded_on_the_clean_face": "Al to 2 Al and 2 Ni; H to 1 Ni (×2)", "bonds_to_the_slab_Å": {"Al1–Ni(s)": [2.35, 2.35], "Al1–Al(s)": [2.6, 2.93], "H15–Ni(s)": [1.55], "H16–Ni(s)": [1.53], "H17–Al(s)": [1.82]}, "own_bonds_Å": {"Al1–N6": 2.0, "C2–N6": 1.49, "N6–C7": 1.49, "N6–C11": 1.49, "Al1–H15": 1.86, "Al1–H16": 1.83, "Al1–H17": 1.7}, "bader_charge_e": 0.37, "bader_charges_e": {"Al1": 2.08, "C2": 0.28, "N6": -1.16, "C7": 0.24, "C11": 0.26}, "work_function_eV": {"the_layer_alone": 2.76, "with_it": 2.9}, "wavenumbers_cm-1": "90 106 129 148 155 176 234 266 282 306 312 381 407 413 424 465 540 680 805 853 906 972 980 1038 1069 1091 1097 1221 1224 1231 1391 1394 1412 1419 1423 1429 1436 1445 1453 1463 1666 1743 2912 2922 2927 2995 3019 3033 3035 3053 3073", "to_the_nearest_spectators_Å": ["H13–H(l) 1.98", "H8–H(l) 1.99", "H9–O(l) 2.24"], "structure_Å": "Al1 0.00 0.00 1.19; C2 0.84 0.82 3.81; H3 1.76 1.16 3.31; H4 1.03 0.60 4.87; H5 0.10 1.63 3.72; N6 0.32 -0.39 3.13; C7 1.27 -1.53 3.27; H8 2.23 -1.28 2.79; H9 0.83 -2.41 2.77; H10 1.44 -1.74 4.34; C11 -0.98 -0.77 3.75; H12 -1.38 -1.65 3.22; H13 -1.69 0.06 3.63; H14 -0.83 -1.00 4.82; H15 1.66 0.83 0.97; H16 -1.35 -1.21 0.92; H17 -0.98 1.38 1.33; Al(s) -1.17 1.63 -0.47; Al(s) 1.38 -1.93 -0.53; Ni(s) 1.44 0.61 -0.55; Ni(s) -1.03 -1.16 -0.58; H(l) -2.92 1.60 3.46; H(l) 3.62 0.13 2.56; O(l) -0.81 -3.57 1.77"}, "notes": ["Some of the clean face's values are from a cell of another width."], "run_times": ["a search for a fragment's layers with the learned potential PET-MAD (283 atoms): 6,608 s on 16 vCPUs (AMD EPYC).", "anneals by molecular dynamics, and relaxations with a learned potential, and not DFT (188 atoms): 114 s on one shared H100.", "relaxations with a learned potential, and not DFT, 2 runs (188 to 205 atoms): 2 s each on one shared H100.", "rev-vdW-DF2 relaxation of a slab in our DFT code, 10 runs (188 to 205 atoms): 183 to 751 s each on 16 vCPUs (AMD EPYC, Intel Xeon).", "rev-vdW-DF2 single point on a slab in our DFT code, with a search for lower electronic states, 2 runs (188 atoms): 56 to 491 s each on 16 vCPUs (AMD EPYC).", "a search for a fragment's poses with the learned potential PET-MAD (129 atoms): 1,494 s on 16 vCPUs (Intel Xeon).", "a search for a fragment's poses among spectators with the learned potential PET-MAD (205 atoms): 3,043 s on 16 vCPUs (Intel Xeon).", "r²SCAN+rVV10 single point on a slab in our DFT code, with a search for lower electronic states (188 atoms): 586 s on 16 vCPUs (AMD EPYC).", "optB88-vdW single point on a slab in our DFT code, with a search for lower electronic states (188 atoms): 96 s on 16 vCPUs (AMD EPYC).", "RPBE single point on a slab in our DFT code, with a search for lower electronic states (188 atoms): 74 s on 16 vCPUs (AMD EPYC).", "rev-vdW-DF2 single point on a slab in our DFT code, with a search for lower electronic states, 2 runs (205 atoms): 750 to 797 s each on 32 vCPUs (AMD EPYC, Intel Xeon).", "rev-vdW-DF2 force constants of an adsorbate by finite differences in our DFT code, 3 runs (205 atoms): 1,734 to 1,934 s each on 16 vCPUs (Intel Xeon).", "r²SCAN+rVV10 single point on a slab in our DFT code, with a search for lower electronic states, 2 runs (205 atoms): 383 to 459 s each on 32 vCPUs (AMD EPYC, Intel Xeon).", "optB88-vdW single point on a slab in our DFT code, with a search for lower electronic states, 2 runs (205 atoms): 68 to 74 s each on 32 vCPUs (AMD EPYC).", "RPBE single point on a slab in our DFT code, with a search for lower electronic states, 2 runs (205 atoms): 51 to 56 s each on 32 vCPUs (AMD EPYC).", "rev-vdW-DF2 relaxation with a molecule's height held in our DFT code, with the learned potential PET-MAD choosing the steps, 2 runs (205 atoms): 580 to 877 s each on 16 vCPUs (Intel Xeon)."]}